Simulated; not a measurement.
{"material": "amorphous Al₂Ti₂O₇ on InAs", "family": "amorphous insulators on silicon, germanium and other cubic channels", "design": {"channel": "InAs", "host": "Ti", "guest": "Al", "share": 0.5, "nitrogen": 0}, "what": "one periodic stack of amorphous Al₂Ti₂O₇ and InAs(001), with two interfaces", "formula": "Al30In48Ti30As40O117", "method": "A stack is periodic, with two abrupt interfaces on InAs(001), and has no native oxide, interlayer, hydrogen or fixed charge. Both of the channel's faces end in In. The insulator has just enough extra anions to take the electrons of the faces' cut bonds. The insulator was melted and quenched between the faces by the learned potential PET-MAD, with every mass set to 25 u, under restraints that keep the channel whole, its back bonds free of anions, the anions apart and the film unpolarised. Then r²SCAN relaxed it for up to about eight steps at one k-point, with the channel's inner planes held, and lined up the two sides by the potentials at their atoms. The insulator's edges are medians over 6 cells of the glass alone, which PET-MAD quenched and r²SCAN relaxed. They are from PBE0 with 1/ε∞ of exact exchange, in one snapshot of PET-MAD's zero-point and 300 K vibrations. The channel's edges are HSE06's at r²SCAN's lattice, with the valence edge raised as spin–orbit coupling raises r²SCAN's. The code is our DFT code, but for the channel's lattice and spin–orbit shift and the glass's ε∞, which are VASP's.", "check_against_measurements": {"summary": "This method failed its check, against internal photoemission from one group on 12 channels and photoemission from seven groups on silicon. Between channels, a change in the insulator's conduction edge over the channel's valence edge was 0.68 eV off (root mean square), where 0.5 was allowed and predicting no change gives 0.70. A change of insulator was 0.69 eV off for electrons, against 0.64, and 0.87 for holes, against 0.92. Without silica, both were about twice as far off as predicting no change. Against internal photoemission, the conduction edges of insulators other than silica lay 0.5 eV too low on silicon, on average, and 0.5 eV too high on germanium. Barriers for holes were 0.7 eV too high on average, and Al₂O₃'s and HfO₂'s on silicon 0.9 to 2.3 eV too high. Nine of the alloy channels weren't compared, SiGe among them. The channel's gap, which the barrier for electrons subtracts, is unchecked, as are the density, the permittivity and the bonds.", "properties": {}}, "caveats": ["The potential feels no long-range field, and it sets where the ions near the interface end up, and so the interface's dipole. Melting eight pairs again in r²SCAN moved their mean barriers by up to 0.7 eV, and the standard errors leave that out.", "A stack has a gap if r²SCAN gives it over 0.3 eV at its one k-point. The others are averaged in, and the mean is unsound if they are the majority.", "By our own rule, a cell is partly crystallised if its cations' strongest Bragg peak is over half a perfect crystal's. Glassy ones have 0.15 to 0.4 of it, and some lie between.", "The hybrid's gaps of these glasses can miss those of real films by about 2 eV either way. Silica's is 9.9 eV against a measured 8.9 (Afanas'ev and Stesmans, 2000)."], "against_photoemission": "This very pair wasn't compared. In the check's Al₂O₃ on InAs, the insulator's conduction edge over the channel's valence edge is 0.26 eV above one group's measured value, and the barrier for holes is 0.80 eV above what follows from that group's gap of the insulator. This design may miss by another amount.", "this_stack": {"electron_barrier_ev": 2.166, "hole_barrier_ev": 3.168, "r2scan_gap_at_one_k_point_ev": 1.139}, "mean_of_all_stacks": {"electron_barrier_ev": 2.378, "hole_barrier_ev": 2.954, "percent_with_a_gap": 100.0}, "partly_crystallised": false, "strongest_bragg_peak_of_the_cations": 0.243, "mean_atom_of_the_channel_faces": {"bonds_to_insulator_anions": 2.562, "bonds_to_insulator_cations": 0.375, "bonds_along_the_face": 0.0, "share_with_under_four_bonds": 0.0}, "largest_force_left_ev_angstrom": 0.096, "quench_ps": 13.8, "structure_from_learned_potential": {"lattice_angstrom": [[12.219, 0.0, 0.0], [0.0, 12.219, 0.0], [0.0, 0.0, 32.64]], "sites_fractional": [["In", 0.9902, 0.9639, 0.4733], ["In", 0.2741, 0.265, 0.4798], ["In", 0.9808, 0.4629, 0.4667], ["In", 0.2807, 0.7858, 0.4676], ["In", 0.5154, 0.0178, 0.4614], ["In", 0.7428, 0.237, 0.4571], ["In", 0.4924, 0.4772, 0.4632], ["In", 0.7648, 0.7699, 0.4605], ["As", 0.1365, 0.3681, 0.4249], ["As", 0.3731, 0.1383, 0.4218], ["As", 0.1311, 0.8775, 0.4209], ["As", 0.3768, 0.6283, 0.4245], ["As", 0.6255, 0.3749, 0.4151], ["As", 0.8873, 0.1118, 0.4208], ["As", 0.6222, 0.875, 0.4169], ["As", 0.8885, 0.6251, 0.4224], ["In", 0.0032, 0.2474, 0.3758], ["In", 0.2528, 0.0074, 0.3745], ["In", 0.0059, 0.7515, 0.3736], ["In", 0.248, 0.5013, 0.3758], ["In", 0.4971, 0.2491, 0.3717], ["In", 0.754, 0.0034, 0.3736], ["In", 0.4987, 0.7462, 0.3732], ["In", 0.7569, 0.5079, 0.374], ["As", 0.125, 0.125, 0.3275], ["As", 0.375, 0.375, 0.3275], ["As", 0.125, 0.625, 0.3275], ["As", 0.375, 0.875, 0.3275], ["As", 0.625, 0.125, 0.3275], ["As", 0.875, 0.375, 0.3275], ["As", 0.625, 0.625, 0.3275], ["As", 0.875, 0.875, 0.3275], ["In", 0.0, 0.0, 0.2808], ["In", 0.25, 0.25, 0.2808], ["In", 0.0, 0.5, 0.2808], ["In", 0.25, 0.75, 0.2808], ["In", 0.5, 0.0, 0.2808], ["In", 0.75, 0.25, 0.2808], ["In", 0.5, 0.5, 0.2808], ["In", 0.75, 0.75, 0.2808], ["As", 0.125, 0.375, 0.234], ["As", 0.375, 0.125, 0.234], ["As", 0.125, 0.875, 0.234], ["As", 0.375, 0.625, 0.234], ["As", 0.625, 0.375, 0.234], ["As", 0.875, 0.125, 0.234], ["As", 0.625, 0.875, 0.234], ["As", 0.875, 0.625, 0.234], ["In", 0.0, 0.25, 0.1872], ["In", 0.25, 0.0, 0.1872], ["In", 0.0, 0.75, 0.1872], ["In", 0.25, 0.5, 0.1872], ["In", 0.5, 0.25, 0.1872], ["In", 0.75, 0.0, 0.1872], ["In", 0.5, 0.75, 0.1872], ["In", 0.75, 0.5, 0.1872], ["As", 0.125, 0.125, 0.1404], ["As", 0.375, 0.375, 0.1404], ["As", 0.125, 0.625, 0.1404], ["As", 0.375, 0.875, 0.1404], ["As", 0.625, 0.125, 0.1404], ["As", 0.875, 0.375, 0.1404], ["As", 0.625, 0.625, 0.1404], ["As", 0.875, 0.875, 0.1404], ["In", 0.9987, 0.9985, 0.0927], ["In", 0.2471, 0.2512, 0.0911], ["In", 0.0009, 0.505, 0.0906], ["In", 0.2404, 0.7585, 0.0911], ["In", 0.492, 0.0039, 0.0912], ["In", 0.7531, 0.2477, 0.0934], ["In", 0.4892, 0.5108, 0.0969], ["In", 0.7487, 0.7563, 0.0929], ["As", 0.1271, 0.3794, 0.0423], ["As", 0.3719, 0.1403, 0.0373], ["As", 0.1408, 0.9037, 0.0439], ["As", 0.3809, 0.6325, 0.045], ["As", 0.6236, 0.3923, 0.056], ["As", 0.8804, 0.1302, 0.0465], ["As", 0.6298, 0.8887, 0.0461], ["As", 0.8816, 0.6466, 0.0417], ["In", 0.9928, 0.2725, 0.9908], ["In", 0.2385, 0.1046, 0.9732], ["In", 0.9955, 0.804, 0.9992], ["In", 0.2789, 0.4874, 0.0], ["In", 0.509, 0.2846, 0.0017], ["In", 0.7209, 0.0496, 0.9975], ["In", 0.5276, 0.7457, 0.0008], ["In", 0.7482, 0.5074, 0.0066], ["Al", 0.5898, 0.213, 0.7126], ["O", 0.6341, 0.5426, 0.8866], ["O", 0.7348, 0.5039, 0.7745], ["O", 0.8965, 0.0365, 0.7372], ["Ti", 0.6967, 0.2196, 0.7959], ["Al", 0.7334, 0.0643, 0.8552], ["O", 0.7785, 0.3248, 0.9052], ["Al", 0.0708, 0.1213, 0.8543], ["Ti", 0.9703, 0.3483, 0.7125], ["O", 0.6662, 0.904, 0.6288], ["O", 0.6716, 0.5196, 0.6394], ["O", 0.1405, 0.9827, 0.7408], ["Ti", 0.0154, 0.1285, 0.6353], ["O", 0.4492, 0.9609, 0.7965], ["Al", 0.9465, 0.7049, 0.6897], ["O", 0.6574, 0.1859, 0.8513], ["Al", 0.7592, 0.2862, 0.9608], ["O", 0.6447, 0.8777, 0.5381], ["O", 0.3446, 0.9544, 0.7252], ["Al", 0.3689, 0.3242, 0.9166], ["O", 0.2274, 0.9465, 0.9452], ["O", 0.0769, 0.4255, 0.6877], ["O", 0.3552, 0.5377, 0.5717], ["O", 0.8499, 0.8921, 0.5867], ["Ti", 0.1286, 0.8338, 0.7542], ["Al", 0.3426, 0.6793, 0.5611], ["O", 0.2596, 0.8004, 0.7773], ["Al", 0.5811, 0.6366, 0.6394], ["O", 0.3848, 0.3786, 0.9671], ["O", 0.4974, 0.0782, 0.5279], ["O", 0.3723, 0.9225, 0.4915], ["O", 0.3825, 0.3113, 0.8586], ["Al", 0.5044, 0.0347, 0.7519], ["O", 0.0683, 0.8662, 0.5197], ["Ti", 0.3715, 0.0071, 0.5376], ["Ti", 0.5978, 0.2825, 0.6237], ["O", 0.481, 0.8597, 0.8858], ["O", 0.4273, 0.9135, 0.581], ["Ti", 0.365, 0.25, 0.691], ["Al", 0.6018, 0.4295, 0.7776], ["Ti", 0.7136, 0.6396, 0.9185], ["Ti", 0.1574, 0.8387, 0.5592], ["O", 0.8548, 0.5735, 0.6844], ["O", 0.4715, 0.4784, 0.7654], ["O", 0.9042, 0.6766, 0.5693], ["O", 0.7861, 0.4823, 0.5524], ["Ti", 0.8001, 0.9378, 0.6441], ["O", 0.824, 0.0264, 0.8929], ["O", 0.8536, 0.3599, 0.4811], ["O", 0.475, 0.9233, 0.6629], ["O", 0.6396, 0.1029, 0.7534], ["Ti", 0.2298, 0.0086, 0.6903], ["Ti", 0.0638, 0.3427, 0.5627], ["Ti", 0.0275, 0.0894, 0.7514], ["Al", 0.9314, 0.7813, 0.6024], ["O", 0.2185, 0.9797, 0.5641], ["O", 0.3895, 0.3778, 0.5036], ["Al", 0.1193, 0.4615, 0.9179], ["Al", 0.4421, 0.4355, 0.5497], ["Ti", 0.8015, 0.4617, 0.6481], ["Ti", 0.1758, 0.7318, 0.6494], ["O", 0.8197, 0.2922, 0.7961], ["O", 0.3112, 0.3176, 0.7355], ["O", 0.0632, 0.0107, 0.889], ["Al", 0.7788, 0.9252, 0.5418], ["O", 0.8903, 0.6921, 0.7417], ["O", 0.702, 0.6561, 0.5002], ["Al", 0.1513, 0.6714, 0.9198], ["O", 0.4591, 0.1511, 0.7253], ["O", 0.8195, 0.3593, 0.6917], ["O", 0.968, 0.1999, 0.8781], ["Ti", 0.6072, 0.8656, 0.6846], ["O", 0.4533, 0.1249, 0.8498], ["O", 0.2356, 0.904, 0.6512], ["O", 0.64, 0.6751, 0.5865], ["O", 0.1813, 0.5566, 0.9524], ["Al", 0.8538, 0.429, 0.8002], ["O", 0.4591, 0.5561, 0.663], ["Al", 0.9351, 0.5799, 0.8687], ["O", 0.5253, 0.3128, 0.9067], ["Al", 0.8091, 0.2267, 0.6565], ["O", 0.9141, 0.2668, 0.5581], ["Ti", 0.6705, 0.5838, 0.5434], ["Ti", 0.6455, 0.4031, 0.9039], ["O", 0.3286, 0.9805, 0.8739], ["O", 0.8875, 0.8019, 0.6547], ["O", 0.0038, 0.0526, 0.5846], ["O", 0.6759, 0.1879, 0.6705], ["O", 0.451, 0.7164, 0.747], ["O", 0.9117, 0.439, 0.8501], ["O", 0.5055, 0.2887, 0.6725], ["Al", 0.9113, 0.1215, 0.5514], ["O", 0.4639, 0.7258, 0.5366], ["O", 0.858, 0.1742, 0.9548], ["O", 0.2018, 0.1887, 0.8513], ["O", 0.2303, 0.3863, 0.8988], ["O", 0.0403, 0.6439, 0.65], ["Al", 0.8945, 0.7581, 0.7909], ["O", 0.4215, 0.8137, 0.9597], ["O", 0.9358, 0.4751, 0.615], ["O", 0.2294, 0.5757, 0.6432], ["Al", 0.9177, 0.3311, 0.8893], ["O", 0.9699, 0.9535, 0.9576], ["O", 0.3176, 0.74, 0.6795], ["Ti", 0.3813, 0.8505, 0.6339], ["O", 0.5966, 0.352, 0.8235], ["O", 0.0015, 0.4693, 0.5322], ["Ti", 0.3617, 0.4772, 0.6299], ["Al", 0.4677, 0.9775, 0.8502], ["Ti", 0.7684, 0.9846, 0.7578], ["O", 0.2898, 0.1325, 0.6716], ["O", 0.617, 0.7205, 0.6811], ["O", 0.475, 0.7344, 0.619], ["Ti", 0.3415, 0.859, 0.9174], ["O", 0.1154, 0.21, 0.5951], ["O", 0.6512, 0.1047, 0.4793], ["O", 0.8947, 0.6518, 0.8258], ["O", 0.0873, 0.7688, 0.7037], ["O", 0.007, 0.3806, 0.9273], ["Ti", 0.3919, 0.8512, 0.7606], ["O", 0.7108, 0.7725, 0.8958], ["Ti", 0.3248, 0.4415, 0.7649], ["O", 0.7798, 0.0788, 0.8048], ["Al", 0.3211, 0.1241, 0.8744], ["Al", 0.6384, 0.1415, 0.5348], ["O", 0.851, 0.5945, 0.9125], ["O", 0.2413, 0.7307, 0.5259], ["Ti", 0.5478, 0.8061, 0.5698], ["O", 0.0738, 0.5788, 0.8873], ["O", 0.6321, 0.3091, 0.7494], ["Al", 0.9162, 0.5404, 0.5669], ["O", 0.7941, 0.8613, 0.784], ["O", 0.8455, 0.3663, 0.9922], ["O", 0.8448, 0.8894, 0.495], ["O", 0.7773, 0.0721, 0.5451], ["O", 0.5532, 0.5007, 0.5247], ["O", 0.9313, 0.4567, 0.7549], ["O", 0.2774, 0.1308, 0.523], ["O", 0.6602, 0.4156, 0.958], ["O", 0.0831, 0.0617, 0.675], ["O", 0.622, 0.974, 0.8568], ["Al", 0.0919, 0.9181, 0.9292], ["O", 0.0831, 0.1552, 0.9588], ["O", 0.7497, 0.3229, 0.6187], ["Ti", 0.3888, 0.6339, 0.7089], ["O", 0.4808, 0.3871, 0.5982], ["O", 0.0302, 0.2369, 0.7383], ["O", 0.3298, 0.1825, 0.924], ["O", 0.6917, 0.2742, 0.5223], ["O", 0.6497, 0.2009, 0.9787], ["O", 0.0367, 0.0905, 0.8043], ["O", 0.0744, 0.8062, 0.6055], ["O", 0.268, 0.752, 0.5998], ["O", 0.6502, 0.9606, 0.9493], ["O", 0.5564, 0.9073, 0.7358], ["O", 0.2816, 0.5542, 0.7313], ["O", 0.0187, 0.1008, 0.5128], ["O", 0.6567, 0.6483, 0.9714], ["O", 0.0233, 0.8223, 0.789], ["O", 0.7452, 0.933, 0.6989], ["Al", 0.8342, 0.5588, 0.738], ["Al", 0.8094, 0.347, 0.5331], ["Ti", 0.6235, 0.8885, 0.9041], ["O", 0.3098, 0.3618, 0.6531], ["Ti", 0.092, 0.5007, 0.6413], ["Ti", 0.9355, 0.0765, 0.9234], ["O", 0.2603, 0.7462, 0.9004], ["O", 0.8548, 0.0863, 0.6401], ["O", 0.1433, 0.4309, 0.5954], ["O", 0.2324, 0.4164, 0.8071], ["Al", 0.2451, 0.3313, 0.8486], ["O", 0.139, 0.2838, 0.5227], ["Al", 0.5204, 0.2539, 0.8552], ["O", 0.9573, 0.2538, 0.6584], ["O", 0.5927, 0.1822, 0.5869], ["O", 0.0684, 0.7752, 0.9394], ["Ti", 0.1382, 0.1145, 0.551]]}, "structure_after_r2scan": {"lattice_angstrom": [[12.219, 0.0, 0.0], [0.0, 12.219, 0.0], [0.0, 0.0, 32.64]], "sites_fractional": [["In", 0.9811, 0.947, 0.4744], ["In", 0.27, 0.252, 0.4804], ["In", 0.9754, 0.4504, 0.469], ["In", 0.2784, 0.7715, 0.4683], ["In", 0.5108, 0.0069, 0.4626], ["In", 0.7348, 0.2258, 0.4593], ["In", 0.489, 0.4657, 0.4656], ["In", 0.7581, 0.7565, 0.4617], ["As", 0.133, 0.3605, 0.4261], ["As", 0.3719, 0.1309, 0.4227], ["As", 0.1297, 0.8709, 0.4227], ["As", 0.3768, 0.6174, 0.4252], ["As", 0.6243, 0.3692, 0.4169], ["As", 0.8831, 0.1037, 0.4229], ["As", 0.6201, 0.8669, 0.4179], ["As", 0.8879, 0.6175, 0.4242], ["In", 0.9978, 0.2418, 0.3767], ["In", 0.2491, 0.0028, 0.3751], ["In", 0.003, 0.7478, 0.3745], ["In", 0.2436, 0.4958, 0.3763], ["In", 0.4947, 0.2463, 0.3725], ["In", 0.7499, 0.9989, 0.3742], ["In", 0.4949, 0.7417, 0.3735], ["In", 0.754, 0.5045, 0.3747], ["As", 0.125, 0.125, 0.3275], ["As", 0.375, 0.375, 0.3275], ["As", 0.125, 0.625, 0.3275], ["As", 0.375, 0.875, 0.3275], ["As", 0.625, 0.125, 0.3275], ["As", 0.875, 0.375, 0.3275], ["As", 0.625, 0.625, 0.3275], ["As", 0.875, 0.875, 0.3275], ["In", 0.0, 0.0, 0.2808], ["In", 0.25, 0.25, 0.2808], ["In", 0.0, 0.5, 0.2808], ["In", 0.25, 0.75, 0.2808], ["In", 0.5, 0.0, 0.2808], ["In", 0.75, 0.25, 0.2808], ["In", 0.5, 0.5, 0.2808], ["In", 0.75, 0.75, 0.2808], ["As", 0.125, 0.375, 0.234], ["As", 0.375, 0.125, 0.234], ["As", 0.125, 0.875, 0.234], ["As", 0.375, 0.625, 0.234], ["As", 0.625, 0.375, 0.234], ["As", 0.875, 0.125, 0.234], ["As", 0.625, 0.875, 0.234], ["As", 0.875, 0.625, 0.234], ["In", 0.0, 0.25, 0.1872], ["In", 0.25, 0.0, 0.1872], ["In", 0.0, 0.75, 0.1872], ["In", 0.25, 0.5, 0.1872], ["In", 0.5, 0.25, 0.1872], ["In", 0.75, 0.0, 0.1872], ["In", 0.5, 0.75, 0.1872], ["In", 0.75, 0.5, 0.1872], ["As", 0.125, 0.125, 0.1404], ["As", 0.375, 0.375, 0.1404], ["As", 0.125, 0.625, 0.1404], ["As", 0.375, 0.875, 0.1404], ["As", 0.625, 0.125, 0.1404], ["As", 0.875, 0.375, 0.1404], ["As", 0.625, 0.625, 0.1404], ["As", 0.875, 0.875, 0.1404], ["In", 0.0003, 0.9983, 0.0928], ["In", 0.2506, 0.2483, 0.091], ["In", 0.0002, 0.5052, 0.0909], ["In", 0.2393, 0.7606, 0.0917], ["In", 0.4909, 0.0055, 0.0911], ["In", 0.7537, 0.2462, 0.0936], ["In", 0.4877, 0.5123, 0.0964], ["In", 0.7508, 0.7531, 0.0935], ["As", 0.1252, 0.3753, 0.0443], ["As", 0.3792, 0.1413, 0.0375], ["As", 0.1433, 0.9046, 0.0439], ["As", 0.3762, 0.6339, 0.0441], ["As", 0.6193, 0.3869, 0.0577], ["As", 0.8785, 0.126, 0.0469], ["As", 0.63, 0.8861, 0.0482], ["As", 0.8805, 0.6419, 0.0422], ["In", 0.9904, 0.2687, 0.9929], ["In", 0.2382, 0.0926, 0.9768], ["In", 0.9927, 0.8014, 0.0023], ["In", 0.2755, 0.4822, 0.0021], ["In", 0.5164, 0.2895, 0.9976], ["In", 0.7201, 0.0416, 0.9987], ["In", 0.5291, 0.7422, 0.0032], ["In", 0.7431, 0.4996, 0.0085], ["Al", 0.5868, 0.2001, 0.7178], ["O", 0.6157, 0.5381, 0.894], ["O", 0.7384, 0.4774, 0.7794], ["O", 0.8907, 0.0201, 0.7421], ["Ti", 0.7082, 0.1815, 0.7984], ["Al", 0.7188, 0.041, 0.8627], ["O", 0.7733, 0.3193, 0.9063], ["Al", 0.0706, 0.1128, 0.8576], ["Ti", 0.9698, 0.3269, 0.7138], ["O", 0.6622, 0.8951, 0.6322], ["O", 0.6682, 0.5038, 0.642], ["O", 0.1344, 0.9693, 0.7421], ["Ti", 0.0106, 0.1107, 0.6355], ["O", 0.4431, 0.9505, 0.7968], ["Al", 0.9449, 0.6849, 0.6919], ["O", 0.6516, 0.1694, 0.8508], ["Al", 0.7562, 0.2828, 0.9617], ["O", 0.6363, 0.8574, 0.5407], ["O", 0.3298, 0.9222, 0.7251], ["Al", 0.364, 0.3165, 0.9193], ["O", 0.2299, 0.9327, 0.9479], ["O", 0.0769, 0.4069, 0.6908], ["O", 0.3488, 0.5163, 0.5727], ["O", 0.8418, 0.8739, 0.5894], ["Ti", 0.129, 0.8187, 0.7549], ["Al", 0.3285, 0.6559, 0.5602], ["O", 0.256, 0.7806, 0.7805], ["Al", 0.575, 0.6193, 0.6391], ["O", 0.3819, 0.3785, 0.9682], ["O", 0.4918, 0.0644, 0.5318], ["O", 0.3695, 0.909, 0.4923], ["O", 0.379, 0.304, 0.8623], ["Al", 0.5086, 0.0171, 0.7543], ["O", 0.053, 0.8473, 0.5224], ["Ti", 0.3652, 0.9927, 0.5381], ["Ti", 0.5942, 0.2658, 0.6279], ["O", 0.4552, 0.8367, 0.8766], ["O", 0.4183, 0.8931, 0.5805], ["Ti", 0.3628, 0.2337, 0.6949], ["Al", 0.6039, 0.4094, 0.7884], ["Ti", 0.704, 0.6321, 0.9223], ["Ti", 0.148, 0.8192, 0.5594], ["O", 0.8518, 0.5516, 0.688], ["O", 0.4731, 0.4532, 0.774], ["O", 0.8937, 0.6572, 0.5728], ["O", 0.7829, 0.4634, 0.5559], ["Ti", 0.7975, 0.9208, 0.6468], ["O", 0.8219, 0.0239, 0.8978], ["O", 0.8484, 0.3471, 0.484], ["O", 0.4677, 0.9042, 0.6633], ["O", 0.6443, 0.0793, 0.7545], ["Ti", 0.2222, 0.9893, 0.6903], ["Ti", 0.0597, 0.3241, 0.5636], ["Ti", 0.0235, 0.0713, 0.7562], ["Al", 0.9245, 0.7637, 0.6044], ["O", 0.2096, 0.9613, 0.5635], ["O", 0.3872, 0.3618, 0.505], ["Al", 0.1139, 0.4533, 0.9208], ["Al", 0.4396, 0.4158, 0.5515], ["Ti", 0.7972, 0.4438, 0.6509], ["Ti", 0.17, 0.7122, 0.6494], ["O", 0.8272, 0.2624, 0.8007], ["O", 0.3139, 0.2965, 0.7407], ["O", 0.0645, 0.0042, 0.8929], ["Al", 0.7693, 0.9075, 0.5446], ["O", 0.8954, 0.6677, 0.7445], ["O", 0.6972, 0.6396, 0.5013], ["Al", 0.1434, 0.6627, 0.9228], ["O", 0.4596, 0.1303, 0.7279], ["O", 0.8165, 0.34, 0.6954], ["O", 0.9697, 0.1923, 0.8811], ["Ti", 0.6004, 0.8488, 0.6851], ["O", 0.4459, 0.1179, 0.8503], ["O", 0.2309, 0.8875, 0.6498], ["O", 0.631, 0.6553, 0.5868], ["O", 0.1741, 0.5489, 0.9556], ["Al", 0.8567, 0.4005, 0.8029], ["O", 0.4544, 0.5386, 0.6619], ["Al", 0.9287, 0.5667, 0.8714], ["O", 0.5216, 0.2944, 0.9118], ["Al", 0.8056, 0.2093, 0.66], ["O", 0.9095, 0.2492, 0.5602], ["Ti", 0.6693, 0.5654, 0.5443], ["Ti", 0.6363, 0.3948, 0.9025], ["O", 0.3205, 0.9777, 0.8771], ["O", 0.8837, 0.7818, 0.6572], ["O", 0.9931, 0.0347, 0.5863], ["O", 0.6726, 0.1751, 0.6758], ["O", 0.4447, 0.6982, 0.7464], ["O", 0.9113, 0.4247, 0.8525], ["O", 0.5045, 0.2791, 0.6787], ["Al", 0.9038, 0.1043, 0.5523], ["O", 0.4492, 0.7022, 0.5351], ["O", 0.8618, 0.1762, 0.9558], ["O", 0.1985, 0.1836, 0.8536], ["O", 0.2248, 0.3791, 0.9015], ["O", 0.037, 0.6228, 0.6529], ["Al", 0.8974, 0.7392, 0.7923], ["O", 0.4591, 0.8225, 0.9516], ["O", 0.932, 0.4573, 0.6184], ["O", 0.225, 0.5555, 0.6444], ["Al", 0.9141, 0.3203, 0.8928], ["O", 0.9701, 0.9491, 0.9613], ["O", 0.3087, 0.7225, 0.679], ["Ti", 0.3738, 0.8344, 0.6331], ["O", 0.5969, 0.3623, 0.8397], ["O", 0.9986, 0.4532, 0.5354], ["Ti", 0.355, 0.4563, 0.6309], ["Al", 0.4566, 0.9682, 0.8505], ["Ti", 0.7652, 0.9564, 0.759], ["O", 0.2865, 0.1147, 0.6761], ["O", 0.6075, 0.7041, 0.6812], ["O", 0.4693, 0.7178, 0.6187], ["Ti", 0.3388, 0.8493, 0.9143], ["O", 0.1116, 0.1894, 0.5958], ["O", 0.6443, 0.0935, 0.4824], ["O", 0.8943, 0.6419, 0.8295], ["O", 0.0855, 0.7532, 0.7049], ["O", 0.002, 0.3723, 0.931], ["Ti", 0.3873, 0.8321, 0.7622], ["O", 0.6841, 0.7661, 0.9024], ["Ti", 0.3279, 0.4257, 0.768], ["O", 0.768, 0.0406, 0.8113], ["Al", 0.3175, 0.1211, 0.877], ["Al", 0.6324, 0.1265, 0.5378], ["O", 0.8404, 0.5838, 0.9139], ["O", 0.2292, 0.712, 0.5255], ["Ti", 0.5332, 0.7819, 0.5681], ["O", 0.0664, 0.5697, 0.8908], ["O", 0.6235, 0.2811, 0.7619], ["Al", 0.9118, 0.5219, 0.5701], ["O", 0.7907, 0.8339, 0.7847], ["O", 0.841, 0.3618, 0.9947], ["O", 0.8354, 0.8752, 0.4977], ["O", 0.7692, 0.0544, 0.5484], ["O", 0.5512, 0.4824, 0.5275], ["O", 0.9327, 0.4322, 0.7579], ["O", 0.271, 0.1149, 0.5236], ["O", 0.6524, 0.4022, 0.9595], ["O", 0.0777, 0.0374, 0.6735], ["O", 0.5994, 0.9663, 0.8689], ["Al", 0.0915, 0.911, 0.9327], ["O", 0.0838, 0.1474, 0.9634], ["O", 0.7454, 0.3051, 0.6226], ["Ti", 0.3841, 0.6188, 0.707], ["O", 0.4745, 0.3669, 0.6008], ["O", 0.0295, 0.2164, 0.7407], ["O", 0.325, 0.1754, 0.9272], ["O", 0.6865, 0.2591, 0.5264], ["O", 0.6526, 0.192, 0.9807], ["O", 0.0345, 0.073, 0.8087], ["O", 0.068, 0.7858, 0.6068], ["O", 0.2616, 0.7304, 0.5999], ["O", 0.6471, 0.9521, 0.952], ["O", 0.5495, 0.8882, 0.7369], ["O", 0.2868, 0.532, 0.7314], ["O", 0.0116, 0.0828, 0.5144], ["O", 0.6551, 0.6382, 0.9764], ["O", 0.023, 0.8096, 0.7896], ["O", 0.7427, 0.9086, 0.7018], ["Al", 0.8364, 0.5349, 0.7418], ["Al", 0.8053, 0.3302, 0.5353], ["Ti", 0.5841, 0.8688, 0.9148], ["O", 0.3066, 0.3432, 0.6574], ["Ti", 0.0887, 0.4792, 0.6436], ["Ti", 0.9361, 0.0723, 0.9265], ["O", 0.2573, 0.7326, 0.9046], ["O", 0.8488, 0.0694, 0.644], ["O", 0.1401, 0.4068, 0.5983], ["O", 0.2318, 0.4101, 0.8094], ["Al", 0.2419, 0.326, 0.8511], ["O", 0.1339, 0.2669, 0.5234], ["Al", 0.5169, 0.2439, 0.8587], ["O", 0.9541, 0.2358, 0.661], ["O", 0.5901, 0.1639, 0.592], ["O", 0.0645, 0.769, 0.9424], ["Ti", 0.1331, 0.0957, 0.5511]]}, "definitions": "The barrier for holes is the channel's valence edge less the insulator's, and that for electrons is the insulator's conduction edge less the channel's. By our own rule, the glass's valence edge passes over one filled level for every 20 anions, which in oxides usually puts it 0.2 to 0.7 eV under the highest, and with nitrogen can put it further. Its conduction edge passes over up to as many empty levels that are spread over fewer than ten atoms.", "run_times": ["r²SCAN and HSE06 on the channel's crystal in our DFT code (8 atoms): 52 s on 16 vCPUs (AMD EPYC).", "melt, quench and vibrations of the glass with PET-MAD, 6 runs (110 atoms): 818 to 1,363 s each on 4 vCPUs (Intel Xeon).", "r²SCAN relaxation of the glass in our DFT code, 6 runs (110 atoms): 114 to 442 s each on 16 vCPUs (AMD EPYC, Intel Xeon).", "levels of the glass in our DFT code, once with HSE06 and twice with dielectric-dependent PBE0, 6 runs (110 atoms): 258 to 387 s each on 16 vCPUs (AMD EPYC, Intel Xeon).", "melt and quench of the insulator on the channel with PET-MAD, 10 runs (265 atoms): 647 to 1,801 s each on 16 vCPUs (AMD EPYC, Intel Xeon).", "r²SCAN relaxation of the stack in our DFT code, 10 runs (265 atoms): 311 to 1,133 s each on 16 vCPUs (AMD EPYC, Intel Xeon)."]}